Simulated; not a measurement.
{"formula": "ZnBe3Te4", "space_group": "P-43m", "property": "second-order optical susceptibility", "method": {"name": "r²SCAN perturbation theory to third order, for the electrons at low frequency with the ions held", "program": "The DFT code, with our own scripts for the figures over directions", "known_error": "In our tests on 17 crystals with gaps over 1.5 eV in r²SCAN, a main entry was typically 15% from the one measured with infrared light and at worst 3 times it, in NaNO₂, and small entries were far rougher."}, "notes": ["The response has local fields but no excitons, and keeps r²SCAN's own gap, which is about 2.3 eV on its k-mesh, though a mesh can miss the band edges.", "d is half of χ⁽²⁾, in Voigt's notation with x, y and z along a, b and c. Symmetry, and Kleinman's at low frequency, gives the entries that aren't listed, and all change sign in the inverted crystal.", "A powder's d is Kurtz and Perry's root mean square over orientations, which ignores phase matching. The largest d is a size, without its sign.", "A direction in square brackets is a lattice vector's.", "The values leave out spin–orbit coupling.", "The remaining notes are on the crystal's structure and ground state.", "The gap in r²SCAN is typically 20 to 30% too narrow, by our tests.", "With spin–orbit coupling a gap in r²SCAN is usually too narrow, so it needn't be nearer the real one than the gap without."], "structure": {"cell": {"a": 5.777}, "sites": [["Zn", "1a", 0, 0, 0], ["Be", "3c", 0, 0.5, 0.5], ["Te", "4e", 0.2595, 0.2595, 0.2595]], "relaxed_in": "r²SCAN", "starting_structure": "a calculated one, made by putting other elements into a structure from the Materials Project or the Crystallography Open Database and relaxing it with the learned potential PET-OMat"}, "values": {"powder_d_pm_per_V": 13.4, "largest_d_with_pump_and_harmonic_polarised_alike_pm_per_V": 18.3, "light_polarised_for_that_d": "along [111]", "d_pm_per_V": {"d14": 15.8}, "refractive_index": 2.668, "miller_ratio_pm_per_V": 0.058}, "ground_state": {"method": "r²SCAN", "program": "dft", "energy_above_hull_meV_per_atom": 17, "magnetic_order": "none"}, "notes_on_the_results": {"notes": ["Miller's ratio is the powder's d over the cube of the mean linear susceptibility. The run bounds its own numerical error at 0.04 pm/V in an entry of d."]}, "run_times": {"this_property": ["r²SCAN DFPT Raman tensors and χ⁽²⁾ with their ground state (8 atoms, 4×4×4 k-mesh, 6×6×6 k-mesh for the density and further k-points of its own for the field's response): 88 s on 16 vCPUs (AMD EPYC)."]}}